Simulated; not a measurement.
{"material": "amorphous SiO₂/largely crystalline HfO₂ with an oxide layer of 50% C and 50% Gd", "family": "dipole layers between amorphous silica and largely crystalline hafnia", "design": {"dopant": "Gd", "codopant": "C", "share": 50}, "added_cations_1e14_per_cm2": {"C": 3.63, "Gd": 3.63}, "method": "Learned potentials made this structure. NEP89 quenched the two films, and PET-MAD relaxed them, and then, with every mass set to 25 u, melted the middle of the stack at 5000 K, held it at 3200 K for 4.5 ps, cooled it to 1400 K in 9 ps and then to 100 K, and relaxed it. r²SCAN in VASP at 420 eV (PAW, Γ point, dipole correction) then relaxed it for up to 12 steps, towards 0.12 eV/Å. Atoms tagged 0 stayed where the potentials put them, and those tagged 2 moved as one body. A threshold shift is the vacuum step of a blank, which is the same stack with a layer of HfO₂, less this stack's. The learned potential is poor for open 4f shells, so it melted Y in place of Gd, and only the DFT relaxation tells the two apart. There Gd is trivalent, with its 4f electrons held in the core, so their levels are left out of the gap. In trials with C alone, no chain of bonds joined the silica to the hafnia in 12 of 16 cells. The shift of such a cell is that of two separate faces with the oxide between them, and not of a bonded gate stack. About half of the carbon was free CO₂. Our DFT code has no PAW file of Eu, Gd or Yb with 4f in the core, so VASP calculated these cells. The undoped ones are our DFT code's.", "check_against_measurements": "This method missed its check: for six elements, differences between mean shifts were 0.32 V off, where 0.25 was allowed and predicting no change gives 0.44. That supports a large change's direction, and not its size. The other quantities are unchecked. No measured shift was compared for C. Measured with Gd alone, in other stacks: about −0.35 V from a cap of unknown dose, though +0.11 V without the gate's silicon overlayer (Caraveo-Frescas et al., Applied Physics Letters, 2012).", "limits": "There is no silicon channel, gate metal or fixed charge, and the layer was put at the interface by hand. The potentials have no explicit long-range electrostatics. PET-MAD's energies favour large dipoles more than r²SCAN's do, so it probably exaggerates differences between layers. The slab's free faces can set its gap. The melt's height is fixed by an assumed volume for each oxide, which the added thickness mostly repeats.", "note": "This is one small glass. Its step scatters from glass to glass by 0.6 to 1.2 V, depending on the layer, so only the mean of many is a prediction. A state's shares are of its weight inside VASP's PAW spheres, and another division would give other shares.", "zero_of_the_shifts": "The blank only adds HfO₂ to HfO₂, which should shift nothing, yet its vacuum step lies 0.26 ± 0.05 V from that of the stack with no layer, for an unknown cause. So the zero of these shifts is unsure by about that much, and those from the blank were mostly more negative than the measured ones.", "threshold_shift_of_all_cells_V": {"mean": -0.53, "standard_error": 0.09, "cells": 125, "mean_from_the_stack_with_no_layer": -0.276}, "r2SCAN": {"vacuum_step_hafnia_less_silica_eV": -1.205, "slab_gap_eV": 4.131, "highest_filled_state_shares": {"Si": 0.0, "O": 0.94, "Hf": 0.06, "Gd": 0.0, "C": 0.0}, "lowest_empty_state_shares": {"Si": 0.0, "O": 0.2, "Hf": 0.8, "Gd": 0.0, "C": 0.0}, "threshold_shift_V": -0.579, "largest_force_left_eV_per_angstrom": 0.296, "dopants": {"C": {"effective_coordination_number": 2.72, "oxygen_bond_angstrom": 1.257, "share_of_its_oxygens_on_Si": 0.09, "share_of_its_oxygens_on_Hf": 0.45}, "Gd": {"effective_coordination_number": 5.11, "oxygen_bond_angstrom": 2.282, "share_of_its_oxygens_on_Si": 0.42, "share_of_its_oxygens_on_Hf": 0.53}}, "Si_O_Si_bridges": 42, "oxygens_on_one_Si": 12, "O_O_bonds": 0}, "structure_from_the_learned_potentials": {"cell_angstrom": [10.5, 10.5, 30.0], "elements": "Si Si Si O O Si O Si O O O O O Si O Si O Si O O O Si O O Si O O O O O Si Si Si O Si Si O Si O O O O Si O Si O O O O O Si Si O O O Si Si O O O Si O O Si O O O O O O O O O O Hf O Hf Hf Hf O O Hf O O O O O O Hf Hf O Hf Hf O O Hf Hf O O Hf Hf Hf O O O Hf O Hf O Hf Hf O O O O O Hf O O Hf O O O O O O O O O O Hf O O O O O Hf O O Hf O O O Hf O O Gd O O O C O O Gd C C O Gd C O O O Gd O O O", "tags": "0111111110000101010111011111001000110011111001111100000000010000100101112111222211211221122121221212212121112212111211221111212112112221212222211111111111111111111111", "positions_angstrom": [[6.223, 4.49, 6.704], [6.804, 4.712, 9.605], [8.273, 2.62, 10.871], [1.335, 4.017, 12.252], [8.081, 9.842, 14.049], [8.657, 6.695, 10.937], [7.172, 7.433, 11.121], [6.31, 9.926, 18.008], [9.158, 5.185, 14.447], [4.187, 0.811, 6.054], [7.568, 8.087, 6.156], [6.368, 3.982, 8.232], [7.666, 4.291, 5.956], [1.733, 2.986, 13.489], [9.73, 7.758, 7.637], [3.991, 2.213, 11.676], [4.166, 2.169, 8.248], [6.713, 2.525, 13.416], [9.373, 4.705, 7.891], [8.118, 2.289, 12.495], [2.842, 1.942, 12.79], [3.406, 7.502, 11.646], [4.89, 8.663, 6.509], [2.917, 5.983, 11.345], [6.994, 10.438, 15.103], [5.593, 5.725, 9.928], [4.213, 7.89, 12.998], [6.692, 9.926, 10.993], [3.679, 10.112, 8.347], [10.27, 10.38, 7.364], [7.351, 10.463, 9.632], [9.988, 9.17, 8.378], [6.169, 7.696, 6.965], [6.127, 0.39, 8.529], [5.906, 7.301, 9.988], [2.198, 4.555, 10.99], [9.416, 6.224, 5.607], [9.2, 7.764, 6.102], [9.564, 3.359, 10.217], [8.176, 5.645, 9.803], [5.624, 9.608, 14.735], [0.035, 9.982, 11.491], [0.687, 8.781, 10.657], [8.571, 9.499, 9.055], [10.389, 3.931, 8.903], [4.576, 7.982, 10.55], [8.152, 1.322, 9.967], [6.965, 3.569, 10.7], [0.463, 2.071, 13.93], [6.84, 1.505, 14.688], [9.216, 4.729, 6.261], [3.746, 9.859, 6.727], [6.428, 7.874, 8.588], [5.076, 3.48, 6.099], [2.205, 9.547, 6.187], [0.645, 10.102, 6.031], [0.906, 2.618, 6.362], [0.977, 9.071, 8.998], [0.717, 1.18, 5.559], [3.477, 3.521, 10.832], [3.995, 2.358, 6.628], [5.842, 6.102, 6.666], [2.51, 2.918, 6.236], [4.596, 0.791, 9.01], [4.256, 1.018, 10.582], [0.59, 2.769, 7.982], [10.373, 3.712, 5.685], [9.985, 7.553, 10.636], [10.183, 8.895, 5.336], [4.842, 9.376, 17.465], [5.399, 2.279, 12.513], [2.069, 8.37, 11.368], [9.776, 4.692, 22.842], [8.039, 0.98, 20.981], [8.013, 4.822, 19.253], [2.469, 9.48, 14.987], [1.027, 0.557, 23.135], [6.276, 8.466, 24.232], [2.772, 3.219, 24.234], [6.276, 9.94, 22.843], [9.737, 6.07, 18.948], [9.614, 2.278, 20.517], [6.275, 1.967, 22.649], [4.233, 3.074, 20.101], [4.474, 7.944, 20.336], [4.524, 1.922, 24.607], [1.025, 1.928, 24.607], [4.586, 0.772, 21.083], [0.515, 9.956, 19.44], [9.775, 3.221, 24.234], [2.777, 9.942, 22.848], [10.036, 7.192, 20.54], [6.272, 3.218, 24.234], [6.917, 8.76, 18.976], [1.026, 7.176, 24.608], [9.778, 8.47, 24.236], [6.278, 1.934, 20.432], [2.776, 1.97, 22.649], [6.114, 0.753, 18.855], [4.525, 0.556, 23.134], [4.523, 5.804, 23.127], [4.144, 8.427, 15.652], [6.278, 7.216, 22.645], [2.892, 5.146, 18.63], [8.021, 1.923, 24.605], [2.829, 1.665, 20.512], [8.079, 6.345, 20.895], [0.952, 4.768, 19.136], [8.026, 7.173, 24.601], [1.025, 5.809, 23.131], [6.385, 7.574, 20.419], [1.021, 4.37, 24.66], [6.515, 3.381, 18.955], [0.935, 5.77, 20.968], [3.158, 7.562, 17.251], [4.524, 4.364, 24.655], [6.386, 5.238, 15.614], [1.391, 8.143, 19.539], [9.781, 1.972, 22.65], [2.776, 8.468, 24.234], [2.955, 2.405, 17.499], [0.517, 8.689, 14.273], [7.256, 10.212, 16.69], [2.608, 0.026, 19.203], [8.024, 4.365, 24.656], [8.126, 3.566, 20.858], [9.778, 9.942, 22.847], [9.488, 9.024, 20.185], [6.047, 5.92, 19.343], [6.274, 4.689, 22.842], [3.298, 8.596, 18.926], [0.863, 0.697, 21.007], [4.527, 7.171, 24.601], [2.774, 7.219, 22.647], [9.786, 7.222, 22.648], [9.643, 1.016, 18.786], [8.024, 5.804, 23.13], [1.224, 3.014, 20.127], [2.772, 4.692, 22.845], [8.025, 0.554, 23.134], [4.528, 9.612, 24.659], [8.024, 9.614, 24.66], [1.028, 9.618, 24.664], [4.771, 4.46, 18.735], [1.178, 4.676, 9.676], [2.202, 7.306, 14.867], [2.738, 5.418, 16.182], [7.784, 4.945, 17.025], [4.865, 4.461, 16.726], [0.245, 10.348, 17.333], [3.442, 1.86, 16.59], [9.628, 1.65, 16.608], [0.837, 4.818, 17.048], [9.638, 3.897, 16.299], [1.681, 8.484, 14.698], [9.994, 0.87, 17.509], [8.974, 5.957, 12.39], [6.279, 8.764, 12.74], [8.536, 5.924, 13.648], [3.944, 1.309, 15.717], [9.616, 3.584, 18.771], [6.612, 3.964, 14.136], [10.143, 0.123, 13.472], [2.324, 3.859, 14.716], [7.504, 6.602, 13.985], [5.103, 6.734, 15.43]]}, "structure_after_r2SCAN": {"cell_angstrom": [10.5, 10.5, 30.0], "elements": "Si Si Si O O Si O Si O O O O O Si O Si O Si O O O Si O O Si O O O O O Si Si Si O Si Si O Si O O O O Si O Si O O O O O Si Si O O O Si Si O O O Si O O Si O O O O O O O O O O Hf O Hf Hf Hf O O Hf O O O O O O Hf Hf O Hf Hf O O Hf Hf O O Hf Hf Hf O O O Hf O Hf O Hf Hf O O O O O Hf O O Hf O O O O O O O O O O Hf O O O O O Hf O O Hf O O O Hf O O Gd O O O C O O Gd C C O Gd C O O O Gd O O O", "tags": "0111111110000101010111011111001000110011111001111100000000010000100101112111222211211221122121221212212121112212111211221111212112112221212222211111111111111111111111", "positions_angstrom": [[6.223, 4.49, 6.704], [6.788, 4.724, 9.591], [8.276, 2.621, 10.814], [1.264, 4.055, 12.132], [7.946, 9.926, 13.832], [8.675, 6.725, 10.793], [7.208, 7.458, 11.006], [6.093, 9.869, 17.613], [9.183, 5.261, 14.263], [4.187, 0.811, 6.054], [7.568, 8.087, 6.156], [6.368, 3.982, 8.232], [7.666, 4.291, 5.956], [1.683, 2.998, 13.327], [9.73, 7.758, 7.637], [3.893, 2.201, 11.598], [4.166, 2.169, 8.248], [6.644, 2.576, 13.258], [9.373, 4.705, 7.891], [8.067, 2.245, 12.411], [2.652, 1.858, 12.586], [3.364, 7.536, 11.618], [4.89, 8.663, 6.509], [2.911, 6.015, 11.302], [6.848, 10.536, 14.869], [5.567, 5.723, 9.933], [4.126, 7.982, 12.98], [6.701, 9.983, 10.957], [3.679, 10.112, 8.347], [10.27, 10.38, 7.364], [7.365, 10.489, 9.596], [9.988, 9.17, 8.378], [6.169, 7.696, 6.965], [6.127, 0.39, 8.529], [5.896, 7.293, 9.967], [2.18, 4.601, 10.916], [9.416, 6.224, 5.607], [9.2, 7.764, 6.102], [9.582, 3.378, 10.221], [8.15, 5.664, 9.696], [5.449, 9.784, 14.45], [0.019, 10.03, 11.502], [0.668, 8.84, 10.65], [8.571, 9.499, 9.055], [10.389, 3.931, 8.903], [4.605, 7.991, 10.594], [8.165, 1.366, 9.855], [6.974, 3.592, 10.688], [0.37, 2.255, 13.928], [6.744, 1.628, 14.587], [9.216, 4.729, 6.261], [3.746, 9.859, 6.727], [6.428, 7.874, 8.588], [5.076, 3.48, 6.099], [2.205, 9.547, 6.187], [0.645, 10.102, 6.031], [0.906, 2.618, 6.362], [0.977, 9.071, 8.998], [0.717, 1.18, 5.559], [3.441, 3.547, 10.78], [3.995, 2.358, 6.628], [5.842, 6.102, 6.666], [2.51, 2.918, 6.236], [4.596, 0.791, 9.01], [4.21, 0.994, 10.556], [0.59, 2.769, 7.982], [10.373, 3.712, 5.685], [9.99, 7.605, 10.553], [10.183, 8.895, 5.336], [4.651, 9.315, 17.037], [5.276, 2.313, 12.453], [2.048, 8.408, 11.346], [9.6, 4.66, 22.256], [7.856, 0.944, 20.394], [7.86, 4.77, 18.744], [2.064, 9.393, 14.472], [0.851, 0.526, 22.549], [6.1, 8.434, 23.646], [2.596, 3.187, 23.648], [6.1, 9.908, 22.256], [9.591, 5.983, 18.41], [9.43, 2.204, 19.945], [6.1, 1.935, 22.063], [4.071, 3.04, 19.652], [4.278, 7.809, 19.775], [4.348, 1.891, 24.021], [0.85, 1.896, 24.021], [4.386, 0.709, 20.519], [0.344, 9.874, 18.9], [9.6, 3.189, 23.648], [2.601, 9.91, 22.262], [9.869, 7.144, 19.968], [6.097, 3.186, 23.648], [6.727, 8.745, 18.586], [0.85, 7.144, 24.022], [9.603, 8.438, 23.65], [6.071, 1.9, 19.901], [2.6, 1.938, 22.063], [5.841, 0.75, 18.343], [4.35, 0.524, 22.548], [4.348, 5.772, 22.541], [3.929, 8.491, 15.136], [6.103, 7.184, 22.059], [2.746, 5.159, 18.163], [7.846, 1.891, 24.019], [2.651, 1.609, 19.948], [7.917, 6.304, 20.338], [0.8, 4.7, 18.624], [7.851, 7.141, 24.015], [0.849, 5.777, 22.545], [6.179, 7.481, 19.923], [0.846, 4.338, 24.074], [6.345, 3.33, 18.466], [0.757, 5.728, 20.42], [2.859, 7.653, 16.685], [4.348, 4.332, 24.069], [6.283, 5.346, 15.29], [1.202, 8.074, 19.018], [9.606, 1.94, 22.064], [2.601, 8.436, 23.648], [2.927, 2.413, 17.165], [0.117, 8.418, 13.975], [7.142, 10.127, 16.392], [2.41, -0.041, 18.644], [7.848, 4.333, 24.07], [8.013, 3.532, 20.338], [9.602, 9.91, 22.261], [9.323, 8.982, 19.652], [5.883, 5.838, 18.838], [6.099, 4.658, 22.256], [3.103, 8.544, 18.407], [0.691, 0.643, 20.44], [4.351, 7.139, 24.015], [2.599, 7.187, 22.061], [9.611, 7.19, 22.062], [9.531, 0.94, 18.183], [7.849, 5.772, 22.544], [1.069, 2.953, 19.572], [2.597, 4.66, 22.259], [7.85, 0.522, 22.548], [4.352, 9.581, 24.073], [7.849, 9.582, 24.074], [0.852, 9.586, 24.078], [4.611, 4.395, 18.272], [1.172, 4.735, 9.606], [1.972, 7.178, 14.348], [2.608, 5.452, 15.805], [7.656, 4.9, 16.623], [4.76, 4.51, 16.286], [-0.046, 10.054, 16.768], [3.339, 1.844, 16.217], [9.334, 1.317, 15.952], [0.717, 4.639, 16.572], [9.504, 3.664, 15.826], [1.344, 8.307, 14.262], [9.749, 0.62, 16.915], [8.991, 5.952, 12.205], [6.342, 8.73, 12.655], [8.56, 5.972, 13.454], [3.744, 1.228, 15.323], [9.44, 3.49, 18.231], [6.631, 4.068, 13.843], [10.108, 0.141, 13.542], [2.526, 3.791, 14.426], [7.514, 6.667, 13.763], [5.085, 6.912, 15.165]]}, "run_times": ["melt and quench of 2 cells with the learned potential PET-MAD, 64 runs (166 atoms): 3,452 to 7,091 s each on 4 vCPUs (AMD EPYC).", "r²SCAN relaxation in VASP, 126 runs (166 atoms): 1,033 to 8,499 s each on 16 vCPUs (AMD EPYC, Intel Xeon).", "HSE06 single point in VASP, 4 runs (166 atoms): 1,476 to 3,916 s each on 16 vCPUs (AMD EPYC)."]}